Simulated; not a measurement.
{"formula": "Re3Tc", "space_group": "P6_3/mmc", "property": "electric field gradients and quadrupole couplings", "method": {"name": "r²SCAN", "program": "dft", "known_error": "In our tests on 74 crystals, 83 quadrupole couplings of various elements lay typically 10% from the measured ones, and within 25% four times in five, though small ones can be far off."}, "notes": ["The gradients are for atoms at rest. Vzz is the tensor's principal value of largest size. A coupling is the size of eQVzz/h, for the isotope's tabulated quadrupole moment Q (Stone, IAEA, INDC(NDS)-0833, 2021). The gradients are calculated with harder PAW data than usual, which can change the gradients at elements other than Re by about a tenth.", "Spin–orbit coupling is left out, which can move the gradients at and beside Re. In our tests it moved some heavy elements' by next to nothing, and Bi's in Bi₂Se₃ by over half."], "caution": "Some of these results are doubtful; see the notes after them.", "structure": {"cell": {"a": 5.505, "c": 4.445}, "sites": [["Re", "6h", 0.8337, 0.6674, 0.25], ["Tc", "2c", "1/3", "2/3", 0.25]], "relaxed_in": "r²SCAN", "starting_structure": "a calculated one from the Materials Project"}, "values": {"sites": {"Re": {"Vzz_1e21_V_per_m2": -6.13, "asymmetry": 0.4, "Vzz_axis": "along c", "isotope": "187Re", "quadrupole_coupling_size_MHz": 287, "highest_NQR_line_MHz": 83.7}, "Tc": {"Vzz_1e21_V_per_m2": -2.41, "asymmetry": 0.0, "isotope": "99Tc", "quadrupole_coupling_size_MHz": 7.5, "highest_NQR_line_MHz": 1.25}}}, "ground_state": {"method": "r²SCAN", "program": "dft", "energy_above_hull_meV_per_atom": 5, "magnetic_order": "none"}, "notes_on_the_results": {"notes": ["By Löwdin's projections, Re's d orbitals hold 5.96 electrons, and dxy + dx²−y² − (dxz + dyz)/2 − dz² is 0.00, with z along the axis of Vzz. These counts move charge from anions to cations, so they compare only between sites with like neighbours, and to about 0.03 electron. A positive imbalance makes Vzz more positive, but uneven p orbitals, which aren't counted, often outweigh it.", "At Tc, a coarser mesh of k-points may change the gradient by up to a quarter, or by 0.04 × 10²¹ V/m² where it is small."]}, "run_times": {"this_property": ["r²SCAN single point with electric field gradients (8 atoms, 4,050 k-points, 800 eV cutoff): 39 s on 16 vCPUs (Intel Xeon).", "r²SCAN single point with electric field gradients (8 atoms, 2,016 k-points, 800 eV cutoff): 82 s on 4 vCPUs (Intel Xeon).", "r²SCAN single point (8 atoms, 891 k-points): 18 s on 4 vCPUs (Intel Xeon).", "Together these used 17 vCPU-minutes."]}}